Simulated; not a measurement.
{"formula": "Pd3Bi2Sb2", "space_group": "C2/m", "property": "electric field gradients and quadrupole couplings", "method": {"name": "r²SCAN", "program": "our DFT code", "known_error": "In our tests on 74 crystals, 83 quadrupole couplings of various elements lay typically 10% from the measured ones, and within 25% four times in five, though small ones can be far off."}, "notes": ["The gradients are for atoms at rest. Vzz is the tensor's principal value of largest size. A coupling is the size of eQVzz/h, for the isotope's tabulated quadrupole moment Q (Stone, IAEA, INDC(NDS)-0833, 2021, and for Bi arXiv:2503.19488). A site's number counts its element's sites in the structure's order. The gradients are calculated with harder PAW data than usual, which can change the gradients at elements other than Bi by about a tenth.", "Spin–orbit coupling is left out, which can move the gradients at and beside Bi and Sb. In our tests it moved some heavy elements' by next to nothing, and Bi's in Bi₂Se₃ by over half."], "caution": "Some of these results are doubtful; see the notes after them.", "values": {"sites": {"Pd1": {"Vzz_1e21_V_per_m2": 1.67, "asymmetry": 0.37, "isotope": "105Pd", "quadrupole_coupling_size_MHz": 26.7, "highest_NQR_line_MHz": 7.81}, "Pd2": {"Vzz_1e21_V_per_m2": -1.59, "asymmetry": 0.67, "isotope": "105Pd", "quadrupole_coupling_size_MHz": 25.4, "highest_NQR_line_MHz": 7.1}, "Bi": {"Vzz_1e21_V_per_m2": -26.6, "asymmetry": 0.9, "Vzz_axis": "along b", "isotope": "209Bi", "quadrupole_coupling_size_MHz": 271, "highest_NQR_line_MHz": 42.2}, "Sb": {"Vzz_1e21_V_per_m2": -6.03, "asymmetry": 0.33, "isotope": "121Sb", "quadrupole_coupling_size_MHz": 79.2, "highest_NQR_line_MHz": 23.3}}}, "structure": {"cell": {"a": 13.686, "b": 4.265, "c": 5.575, "beta": 98.51}, "sites": [["Pd", "2a", 0, 0, 0], ["Pd", "4i", 0.2114, 0, 0.8101], ["Bi", "4i", 0.4325, 0, 0.251], ["Sb", "4i", 0.1764, 0, 0.2963]], "relaxed_in": "r²SCAN", "starting_structure": "a calculated one from the Alexandria database"}, "ground_state": {"method": "r²SCAN", "program": "our DFT code", "energy_above_hull_meV_per_atom": 70, "magnetic_order": "none"}, "notes_on_the_results": {"notes": ["By Löwdin's projections, Bi's p orbital along the axis of Vzz holds 1.12 electrons, and the two across it 0.99 each on average. These counts move charge from anions to cations, so they compare only between sites with like neighbours, and to about 0.03 electron. In our tests an imbalance of under 0.2 electron followed the gradient poorly.", "The gradient at Pd1 and Pd2 is what is left of large parts that cancel. In our repeats of gradients over 0.3 × 10²¹ V/m² that passed our other checks, our DFT code's and VASP's sizes differed by over a quarter at 3 of 36 sites of Pd and 12 of 55 of Pt.", "At Pd1, Pd2 and Sb, a coarser mesh of k-points may change the gradient by up to a quarter, or by 0.04 × 10²¹ V/m² where it is small.", "Where the asymmetry is near 1, Vzz's sign and axis say little."]}, "run_times": {"this_property": ["Our DFT code, r²SCAN single point with electric field gradients, 2 runs (7 atoms, 800 eV cutoff): 41 s (1,200 k-points) and 89 s (2,880 k-points) on 16 vCPUs (AMD EPYC).", "Our DFT code, r²SCAN single point (7 atoms, 576 k-points): 16 s on 16 vCPUs (AMD EPYC).", "Together these used 39 vCPU-minutes."]}}